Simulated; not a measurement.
{"formula": "TaRu5Ga4", "space_group": "P4/mmm", "property": "magnetic ground state among collinear orders", "method": {"name": "r²SCAN", "program": "dft", "known_error": "On metals with no moment on V to Ni or in an f shell in our tests, it told rightly whether a magnet has a net moment or is an antiferromagnet in 4 of 7, gave moments to 7 of 18 that have no magnetic order, and made weak magnets' moments several times too large. Its competing phases and elements may have used any of our builds. Put on one zero, their energies agreed within 0.13 meV per atom in nine of ten, but about one magnetic run in fifty ended in another state."}, "notes": ["The moments are spins alone, and a site's is that within a sphere whose radius is about 0.4 of its atom's shortest bond.", "A label such as Ru1 counts that element's sites, in the structure's order.", "The values with spin–orbit coupling rest on a further run, with no atom moved and the spins started along c. All the others leave it out."], "caution": "Some of these results are doubtful; see the notes after them.", "values": {"magnetic_order": "ferromagnetic", "kind_of_order_is_decided_in_this_method": false, "net_moment_μB_per_formula_unit": 0.3, "magnetisation_T": 0.025, "site_moments_μB": {"Ru1": 0.16, "Ru3": 0.07}, "spin_polarisation_at_fermi_level_percent": -16, "with_spin_orbit": {"sizes_of_spin_moments_μB": {"Ru": {"from": 0.0, "to": 0.19}}, "net_spin_moment_μB_per_formula_unit": 0.35}, "without_it_on_the_same_k_points": {"sizes_of_spin_moments_μB": {"Ru": {"from": 0.0, "to": 0.2}}, "net_spin_moment_μB_per_formula_unit": 0.35}, "list_of_orders": [{"order": "spins opposed in all of the Ru1–Ru1 pairs at 14.92 Å", "energy_meV_per_magnetic_atom": -0.9}, {"order": "parallel spins", "energy_meV_per_magnetic_atom": 0}, {"order": "no moments", "energy_meV_per_magnetic_atom": 1.8}]}, "structure": {"cell": {"a": 3.062, "c": 14.918}, "sites": [["Ta", "1a", 0, 0, 0], ["Ru", "1d", 0.5, 0.5, 0.5], ["Ru", "2h", 0.5, 0.5, 0.1031], ["Ru", "2h", 0.5, 0.5, 0.3008], ["Ga", "2g", 0, 0, 0.2075], ["Ga", "2g", 0, 0, 0.4017]], "relaxed_in": "r²SCAN", "starting_structure": "a calculated one from the Alexandria database"}, "ground_state": {"method": "r²SCAN", "program": "dft", "energy_above_hull_meV_per_atom": 57}, "notes_on_the_results": {"notes": ["By their coarse meshes of k-points, the list's energies can be several meV off.", "The polarisation is averaged over about 0.1 eV, and is negative since it favours the minority spin.", "The magnetic order is undecided, since the lowest states are too close to rank with confidence. The values are for one of them. DFT often gives a metal weak moments that the real one lacks, so this one's may not be real.", "No state is clearly lower than this one, of those found from seven collinear starts. The list's distances and energies, per magnetic atom, are from rougher runs with fewer k-points, on the structure relaxed from parallel spins. With the full k-points, and relaxed only where that promised a gain, the best other state lies 0.1 meV per magnetic atom lower. That is so slight that parallel spins are shown by convention. The atoms that count as magnetic here are 1/5 of the Ru."]}}